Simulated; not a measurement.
{"series": "Guests making the same hops into vacancies of amorphous Ti₃₈B₂₅N₃₇, in which only the guest changes", "guest": "Li", "host": "amorphous Ti₃₈B₂₅N₃₇", "what": "One Li atom on a site of Ti, hopping into a vacancy of that site's element beside it. A real glass needn't diffuse by vacancies, which can close up, above all when it's warm.", "method": "Plane-wave PAW DFT in our DFT code, in neutral cells at the host's own lattice, with a Gaussian smearing of 0.1 eV and no vibrational terms. r²SCAN relaxed the atoms to about 0.025 eV/Å, and ran climbing-image elastic bands to 0.06, at the one k-point (¼, ¼, ¼) and without the program's default test that a top has only one unstable direction. Its energies are single points with a search for lower electronic states, on a shifted 2×2×2 mesh, with a smooth cutoff centred on 510 eV, and are extrapolated to no smearing. PBEsol and RPBE have the same structures, scaled to the host's volume in that functional, with no relaxation or search of their own, so a very low barrier can come out negative. They start from r²SCAN's state, or for a foreign guest from V to Ni afresh, with a moment on it.", "search": "The learned potential PET-MAD-S 1.6 tried 24 random vacancies, each with up to three of its nearest like atoms. 24 stayed open at both ends of a hop with a barrier, and each took its easiest such hop. r²SCAN ran 12 of them for the host's own atom, and these are among those that it confirmed. So they aren't a fair sample of all its sites, and probably favour that atom over a guest. A guest starts from that atom's band. The potential also relaxed three bowed paths for it, and r²SCAN ran the lowest that went another way, if that was about as low. Other neighbours' hops, and the vacancy's way back round the guest, weren't tried.", "definitions": "The substitution energy is that of exchanging a host atom for the guest, with both elements as reservoirs. It and the binding count from any lower state to which the host relaxed once its atom was put back (host_settled_by_eV). A vacancy's formation energy is against its own element too. The binding is positive where the guest makes the vacancy cheaper to form. The barrier is the path's top over its start. The activation over the host's own atom is the guest's barrier, less that atom's on the same hop and less the binding. An element's reference is its crystal, relaxed in each functional: body-centred cubic Li; hexagonal close-packed Ti. A rate is (kT/h) exp(−barrier/kT), with that prefactor assumed, for a guest that is already at the start. It ignores the hop back, and so is no rate of diffusion. Neighbours lie within 0.45 Å of the sum of the two covalent radii. Charges and volumes are Bader's, and are null where the program warned of unstable basins at or beside the guest, and for Be, whose charges proved erratic. Moments are Hirshfeld's, and in a host that is otherwise no magnet a small one on the cell alone may be an artefact. atoms_near lists those within 3.6 Å of the guest, by their x, y and z from it in Å. band is at the one k-point, and gives each image's distance of the guest from its start in Å, and its energy in eV. Of the other bands, an unfinished one was usually stopped as too high, so its top is no saddle, and one to no well ends under 0.05 eV below its top. band's_warnings are the program's own codes. estimated_change_at_a_relaxed_volume_eV comes from the pressures and the bulk modulus, and isn't included in any value.", "lab_check": "This sort of host hasn't been checked. In metallic glasses, changes between guests in the main method's mean activation over the host's own atom missed those in measured activation energies of diffusion by 105% of their size.", "known_errors": "Sites differ, and one guest's barriers in one host scatter by a median 60% of their mean. A missed path leaves a barrier too high. Twice as many bowed paths from another seed moved 48 barriers by a mean of 0.000 eV (0.0% of their mean size). Going from the one k-point to the mesh moved 1309 barriers of voids and vacancies by a mean of 0.05 eV (5% of their mean size), and a 3×3×3 mesh then moved 16 voids' barriers by a mean of 0.02 eV (1% of their mean size). VASP's r²SCAN, on the same structures, differed from 23 barriers by a mean of 0.005 eV (0.5% of their mean size). The test of a top's order left 13 voids' barriers unchanged, 12 of them in metallic glasses. Three more, in trial cells of nitrides, gave no comparison, as the repeat found a lower start. No larger cell was tried.", "the_host": {"cells": "3 periodic cells with no surface, chosen from four or five for a low energy and no strong Bragg peak, though so small a cell can be partly ordered or demixed. Learned potentials quenched them from the melt (NEP89, under 1 GPa, at about 7 and 8 K/ps; PET-MAD-S 1.6 at about 300 K/ps), with springs to keep hot anions from pairing. The learned PET-MAD-S 1.6 annealed each briefly and kept whichever of 400 or more local disturbances, swaps of unlike atoms among them, lowered it, and r²SCAN relaxed it to about zero stress. Such a glass can still settle further, and a deposited film can be more porous, less pure or crystalline.", "atoms_in_a_cell": {"B": 30, "N": 45, "Ti": 45}, "in_r²SCAN_without_spin": {"density_g_cm3": 4.27, "one_cell's_rough_bulk_modulus_GPa": 180, "states_at_the_Fermi_level_per_eV_and_atom": 0.31, "mean_Bader_charges_e": {"B": 0.27, "N": -1.88, "Ti": 1.7}}}, "over_the_hops": {"on_Ti_sites": {"substitution_energy_eV": {"count": 4, "mean": {"r²SCAN": 1.24, "PBEsol": 1.52, "RPBE": 1.08}, "r²SCAN's_range": [0.75, 1.75], "r²SCAN's_standard_error": 0.24, "methods'_agreement_beyond_0.05_eV": {"on_each_member's_sign": {"agree": 4, "disagree": 0}, "on_each_pair's_order": {"agree": 6, "disagree": 0}}}, "activation_over_the_host's_own_atom_eV": {"count": 2, "mean": {"r²SCAN": -1.15, "PBEsol": -1.17, "RPBE": -1.19}, "r²SCAN's_range": [-1.38, -0.91], "r²SCAN's_standard_error": 0.24, "methods'_agreement_beyond_0.05_eV": {"on_each_member's_sign": {"agree": 2, "disagree": 0}, "on_each_pair's_order": {"agree": 1, "disagree": 0}}}}}, "hops": [{"hop": 1, "cell": 1, "between_sites_of": "Ti", "doubts": ["Some of these results are doubtful; see the notes after them."], "substitution_energy_eV": {"r²SCAN": 1.75, "PBEsol": 1.95, "RPBE": 1.6}, "activation_over_the_host's_own_atom_eV": {"r²SCAN": -1.38, "PBEsol": -1.37, "RPBE": -1.4}, "barrier_of_the_host's_own_atom_eV": {"r²SCAN": 1.59, "PBEsol": 1.57, "RPBE": 1.51}, "vacancy's_formation_energy_with_no_guest_eV": {"PBEsol": 3.95, "RPBE": 3.15}, "in_r²SCAN": {"with_no_vacancy": {"distance_from_the_site_Å": 0.2, "neighbours": {"B": {"count": 1, "shortest_Å": 2.38, "mean_Å": 2.38}, "N": {"count": 3, "shortest_Å": 2.0, "mean_Å": 2.14}, "Ti": {"count": 7, "shortest_Å": 2.69, "mean_Å": 2.93}}, "charge_e": 0.87, "volume_Å³": 3.1, "moment_μB": 0.0, "cell's_moment_μB": 0.3}, "at_the_start": {"neighbours": {"B": {"count": 2, "shortest_Å": 2.35, "mean_Å": 2.44}, "N": {"count": 3, "shortest_Å": 2.03, "mean_Å": 2.17}, "Ti": {"count": 6, "shortest_Å": 2.69, "mean_Å": 2.92}}, "charge_e": 0.87, "volume_Å³": 3.2, "moment_μB": 0.0, "atoms_near": "N -1.34 1.38 0.65; N -1.24 -1.53 0.68; B 2.24 0.28 0.66; N 1.76 1.59 0.23; B 0.14 -0.87 -2.36; Ti 0.13 2.65 -0.41; Ti -2.54 -0.15 0.97; Ti -0.72 -2.56 -0.87; N -0.86 2.03 -1.92; Ti 2.17 -1.61 -1.24; Ti 1.66 -1.38 2.21; Ti -1.84 0.45 -2.61; Ti -2.54 2.47 -0.53"}, "at_the_top": {"neighbours": {"B": {"count": 2, "shortest_Å": 2.41, "mean_Å": 2.43}, "N": {"count": 3, "shortest_Å": 2.0, "mean_Å": 2.24}, "Ti": {"count": 5, "shortest_Å": 2.79, "mean_Å": 2.95}}, "charge_e": 0.88, "volume_Å³": 3.4, "moment_μB": 0.0, "atoms_near": "N -1.27 1.27 0.87; N 1.75 1.35 0.55; B 2.23 0.05 0.91; N -1.59 -1.70 0.70; B 0.12 -1.13 -2.18; Ti 0.32 2.72 0.51; N -1.10 1.88 -1.83; Ti -2.68 -0.16 1.03; Ti -0.75 -2.74 -0.70; Ti 2.16 -1.91 -0.99; Ti -1.91 0.15 -2.46; Ti -2.33 2.37 -0.46; Ti 1.68 -1.70 2.36"}, "moving_most_across_the_top": "N, 4.0 Å from the guest", "at_the_end": {"neighbours": {"B": {"count": 2, "shortest_Å": 2.41, "mean_Å": 2.42}, "N": {"count": 5, "shortest_Å": 2.08, "mean_Å": 2.22}, "Ti": {"count": 8, "shortest_Å": 2.69, "mean_Å": 2.96}}, "charge_e": 0.88, "volume_Å³": 3.0, "moment_μB": 0.0}, "jump_Å": 2.81, "neighbours_left_behind": 6, "other_atoms_that_moved_over_1_Å": [], "band": [[0.0, 0.0], [0.3, 0.2], [0.7, -0.39], [1.4, -0.55], [2.6, -0.75], [2.8, -0.52], [2.8, 0.13], [2.8, -0.01]], "band's_warnings": ["neb_end_point"], "moved_with_spin": false, "rise_in_the_cell's_pressure_from_start_to_top_GPa": 0.65, "estimated_change_at_a_relaxed_volume_eV": {"barrier": -0.01}}, "notes_on_the_results": {"doubts": ["Between its ends the band dips 0.7 eV below both, so the barrier isn't that of leaving the lowest state on the way."]}}, {"hop": 2, "cell": 2, "between_sites_of": "Ti", "no_barrier": "The guest hardly rests at its start, as its path rises by under 0.05 eV, on the band or in the single points.", "no_binding": "The pair falls from its start with hardly any barrier, so that is no resting place.", "substitution_energy_eV": {"r²SCAN": 0.75, "PBEsol": 1.09, "RPBE": 0.61}, "barrier_of_the_host's_own_atom_eV": {"r²SCAN": 1.58, "PBEsol": 1.79, "RPBE": 1.52}, "vacancy's_formation_energy_with_no_guest_eV": {"r²SCAN": 2.52, "PBEsol": 2.88, "RPBE": 2.03}, "in_r²SCAN": {"with_no_vacancy": {"distance_from_the_site_Å": 0.3, "neighbours": {"B": {"count": 2, "shortest_Å": 2.3, "mean_Å": 2.35}, "N": {"count": 4, "shortest_Å": 2.0, "mean_Å": 2.22}, "Ti": {"count": 5, "shortest_Å": 3.0, "mean_Å": 3.07}}, "charge_e": 0.89, "volume_Å³": 3.2, "moment_μB": 0.0}, "at_the_start": {"neighbours": {"B": {"count": 2, "shortest_Å": 2.39, "mean_Å": 2.47}, "N": {"count": 3, "shortest_Å": 2.08, "mean_Å": 2.16}, "Ti": {"count": 2, "shortest_Å": 3.03, "mean_Å": 3.05}}, "charge_e": 0.9, "volume_Å³": 3.5, "moment_μB": 0.0, "atoms_near": "N -0.31 0.91 -1.84; N -0.86 0.22 1.93; N 0.02 -2.16 -0.77; B 0.92 0.23 -2.20; B 2.39 0.90 0.10; B 0.03 1.33 2.24; N 2.57 -0.14 1.04; N 0.40 2.42 1.31; B 1.48 2.39 0.30; B 2.41 0.55 -1.54; Ti -1.70 -1.43 2.06; Ti -1.07 -1.60 -2.39; Ti 1.90 -0.72 2.72; Ti 1.88 -2.03 -2.12; N 0.89 -0.75 -3.29; Ti 0.65 2.65 -2.22; N -3.00 -1.76 0.52"}}}, {"hop": 3, "cell": 2, "between_sites_of": "Ti", "no_barrier": "The guest hardly rests at its start, as its path rises by under 0.05 eV, on the band or in the single points.", "no_binding": "The pair falls from its start with hardly any barrier, so that is no resting place.", "substitution_energy_eV": {"r²SCAN": 0.95, "PBEsol": 1.21, "RPBE": 0.79}, "barrier_of_the_host's_own_atom_eV": {"r²SCAN": 0.56, "PBEsol": 0.5, "RPBE": 0.58}, "vacancy's_formation_energy_with_no_guest_eV": {"r²SCAN": 2.94, "PBEsol": 3.47, "RPBE": 2.65}, "in_r²SCAN": {"with_no_vacancy": {"distance_from_the_site_Å": 0.3, "neighbours": {"B": {"count": 1, "shortest_Å": 2.3, "mean_Å": 2.3}, "N": {"count": 4, "shortest_Å": 2.05, "mean_Å": 2.12}, "Ti": {"count": 7, "shortest_Å": 2.74, "mean_Å": 2.97}}, "charge_e": 0.88, "volume_Å³": 2.9, "moment_μB": 0.0}, "at_the_start": {"neighbours": {"B": {"count": 3, "shortest_Å": 2.34, "mean_Å": 2.4}, "N": {"count": 4, "shortest_Å": 2.06, "mean_Å": 2.19}, "Ti": {"count": 4, "shortest_Å": 2.73, "mean_Å": 2.97}}, "charge_e": 0.89, "volume_Å³": 3.1, "moment_μB": 0.0, "cell's_moment_μB": 0.7, "atoms_near": "N 1.00 0.28 1.78; N -1.70 -1.19 0.69; N 0.16 -0.10 -2.21; N 0.63 2.11 -0.66; B 2.10 -0.34 0.97; B -2.01 0.03 1.30; N 2.15 -1.13 -0.25; B -0.29 2.41 0.45; Ti 1.15 -1.65 -1.84; Ti -2.78 -0.42 -0.86; Ti 2.09 1.99 0.96; N 0.06 -2.97 -1.10; Ti 1.48 1.47 -2.40; N -2.51 1.55 -1.33; N -1.99 0.65 2.57; Ti -2.61 2.08 0.62; Ti -0.95 2.90 -1.80"}}}, {"hop": 4, "cell": 3, "between_sites_of": "Ti", "substitution_energy_eV": {"r²SCAN": 1.52, "PBEsol": 1.82, "RPBE": 1.33}, "activation_over_the_host's_own_atom_eV": {"r²SCAN": -0.91, "PBEsol": -0.96, "RPBE": -0.98}, "barrier_of_the_host's_own_atom_eV": {"r²SCAN": 1.06, "PBEsol": 1.11, "RPBE": 1.04}, "vacancy's_formation_energy_with_no_guest_eV": {"PBEsol": 3.96, "RPBE": 3.14}, "in_r²SCAN": {"with_no_vacancy": {"distance_from_the_site_Å": 0.2, "neighbours": {"B": {"count": 2, "shortest_Å": 2.39, "mean_Å": 2.44}, "N": {"count": 4, "shortest_Å": 1.95, "mean_Å": 2.01}, "Ti": {"count": 6, "shortest_Å": 2.74, "mean_Å": 2.88}}, "charge_e": 0.87, "volume_Å³": 2.8, "moment_μB": 0.0}, "at_the_start": {"neighbours": {"B": {"count": 2, "shortest_Å": 2.39, "mean_Å": 2.44}, "N": {"count": 4, "shortest_Å": 1.95, "mean_Å": 2.04}, "Ti": {"count": 4, "shortest_Å": 2.72, "mean_Å": 2.88}}, "charge_e": 0.87, "volume_Å³": 2.9, "moment_μB": 0.0, "atoms_near": "N -0.97 0.03 -1.69; N -1.32 0.30 1.41; N 1.62 -1.32 -0.23; N 1.62 1.39 -0.26; B -1.07 -1.00 1.89; B 0.59 2.36 -0.49; Ti 1.09 -1.26 -2.15; Ti 0.67 -2.67 0.92; Ti -1.51 2.16 1.23; Ti 2.99 0.03 0.11; B -1.29 -0.85 -2.78; N 0.14 3.15 0.68; N 0.37 2.59 -1.90; B 1.61 -0.37 2.80; Ti 2.01 2.33 1.47; N 2.69 0.41 2.16; N -0.88 -3.44 -0.12"}, "at_the_top": {"neighbours": {"B": {"count": 1, "shortest_Å": 2.15, "mean_Å": 2.15}, "N": {"count": 2, "shortest_Å": 1.84, "mean_Å": 1.89}, "Ti": {"count": 5, "shortest_Å": 2.9, "mean_Å": 3.11}}, "charge_e": 0.88, "volume_Å³": 3.3, "moment_μB": 0.0, "atoms_near": "N -0.33 0.87 -1.59; N -0.49 0.96 1.61; B -0.24 -0.33 2.12; N 2.46 -0.71 -0.07; B -0.50 -0.11 -2.62; N 0.01 -2.74 0.06; Ti 1.61 -2.12 1.15; Ti 2.04 -0.62 -1.98; Ti -0.66 2.81 1.36; N -3.15 0.55 0.11; Ti -2.42 0.99 -1.92; B 1.08 -2.95 -0.94; N 2.55 2.06 -0.15; Ti -1.22 -2.56 1.68; B 1.46 2.97 -0.37; Ti -2.50 0.66 2.12; N 1.04 -2.39 -2.27; B -1.84 -1.10 -2.84"}, "moving_most_across_the_top": "the guest", "at_the_end": {"neighbours": {"B": {"count": 2, "shortest_Å": 2.43, "mean_Å": 2.48}, "N": {"count": 4, "shortest_Å": 2.01, "mean_Å": 2.21}, "Ti": {"count": 5, "shortest_Å": 2.73, "mean_Å": 3.02}}, "charge_e": 0.89, "volume_Å³": 3.2, "moment_μB": 0.0}, "jump_Å": 2.21, "neighbours_left_behind": 5, "other_atoms_that_moved_over_1_Å": [], "band": [[0.0, 0.0], [0.1, 0.01], [0.4, 0.1], [0.7, 0.21], [1.1, 0.25], [1.5, 0.17], [1.9, 0.02], [2.1, -0.06], [2.2, -0.1]], "moved_with_spin": false, "rise_in_the_cell's_pressure_from_start_to_top_GPa": 0.33, "estimated_change_at_a_relaxed_volume_eV": {"barrier": 0.0}}}], "run_times": ["r²SCAN relaxations and elastic bands in our DFT code, for a hop into a vacancy, 4 runs (119 atoms): 24 to 37 s each on one H200.", "searches for lower electronic states, and single points in r²SCAN, PBEsol and RPBE, in our DFT code, 6 runs (119 to 120 atoms): 26 to 88 s each on one H200.", "a search for paths on the learned potential PET-MAD-S 1.6, 4 runs (119 atoms): 110 to 376 s each on 4 vCPUs (AMD EPYC, Intel Xeon).", "r²SCAN relaxations and elastic bands in our DFT code, for a hop into a vacancy, 4 runs (119 atoms): 24 to 45 s each on one H100.", "searches for lower electronic states, and single points in r²SCAN, PBEsol and RPBE, in our DFT code, 9 runs (119 to 120 atoms): 29 to 96 s each on one H100.", "r²SCAN relaxations in our DFT code, of a guest on the host's site, 4 runs (120 atoms): 94 to 124 s each on 8 vCPUs (AMD EPYC, Intel Xeon).", "r²SCAN relaxation of an element's crystal in our DFT code, 2 runs (1 to 2 atoms): 8 to 12 s each on 8 vCPUs (AMD EPYC).", "PBEsol relaxation of an element's crystal in our DFT code, 2 runs (1 to 2 atoms): 7 to 8 s each on 8 vCPUs (AMD EPYC).", "RPBE relaxation of an element's crystal in our DFT code, 2 runs (1 to 2 atoms): 6 to 8 s each on 8 vCPUs (AMD EPYC)."]}